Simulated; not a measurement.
{"formula": "MgO", "crystal": "MgO", "space_group": "Fm-3m", "property": "how much a point defect lowers the lattice thermal conductivity", "of": {"defect": "Hf on Mg's site", "site": "4a (0, 0, 0)", "charge": 1, "unpaired_electrons": 1, "guest's_distance_from_that_site_in_r²SCAN_Å": 0.0, "masses_amu": {"Hf": 178.5, "Mg": 24.3}, "1e20_per_cm3_as_percent_of_the_atoms": 0.092}, "series": ["Defects on Mg's site in MgO, at a charge of +1, as scatterers of heat", "Hf on Mg's site in MgO, at each charge, as a scatterer of heat", "Hf on Mg's site in different crystals, at a charge of +1, as a scatterer of heat"], "method": {"programs": "VASP 6.6.1 for the forces, phono3py 4.13 for three-phonon scattering and the Boltzmann equation, FourPhonon 1.3 for four-phonon scattering, and our own scripts for the sum over the three lowest branches, isotope scattering (by Tamura's formula), relaxations, force constants and T-matrix", "steps": ["The defect's spin and starting structure were taken from a separate search of ours in VASP, among several structures. By that search's energies in r²SCAN, set against HSE06's band edges, this is its stable charge for Fermi levels from 5.66 to 6.39 eV above the valence-band top, in a gap of 6.54 eV.", "It was relaxed in r²SCAN in supercells of 64 and 216 sites, and from r²SCAN's structure in HSE06 and in PBEsol in 64, each at that method's own lattice constants, in a uniform background charge, with its spin held. Since one k-point can distort a defect in the small supercell, r²SCAN relaxed it there with 4 symmetric ones, and the force that one alone then leaves was taken out of the other two methods' relaxations. Its distances and stretching constants are given for the large supercell in r²SCAN, and for the small one in the other two. ", "In each of those, force constants were calculated for the guest and its first neighbours, and for any far-moved or spin-bearing atoms and their neighbours, by moves of ±0.02 Å, with symmetry used for equivalent atoms. In r²SCAN's small supercell that was done for the nearest 19 atoms, out to about the second neighbours, and every method takes the outer ones' part from there. HSE06 and PBEsol take the change from the small supercell to the large one from r²SCAN. Further out, to about 8 Å, the change in the force constants comes from the defect's strain and the pure crystal's third-order constants.", "Each phonon's rate of scattering is the T-matrix's, which holds to all orders for one defect in an endless crystal (after Mingo and others, 2010). It's averaged over the defect's orientations, multiplied by the concentration, and added to the phonon's other rates. A rate that is given for a frequency is a weighted mean over the phonons within about 12% of it, each scaled to it as the fourth power (or within about 20% and as the square, for the pure crystal's). So near a sharp resonance it can be far from the rate at that very frequency. Mass and bonds interfere, so their separate parts don't add up to the whole. A resonance here is a frequency at which one scattering channel's phase shift rises through an odd multiple of π/2, where that channel scatters as strongly as it can. It may be sharp or very broad, and is counted only if the shift goes on by at least 0.1π before it falls back. The shifts are found with the crystal's spectrum smoothed over about 0.2% of its highest frequency, so a resonance that needs a sharper feature of that spectrum, such as a flat band's edge, isn't counted. In 200 tests on coarser grids of frequencies and wavevectors, 96% gave the same result within 3%. In the others the lowest resonance moved by up to 60%, or was found on only one grid.", "The pure crystal was relaxed in each method, at 0 K and with no thermal expansion. HSE06's was relaxed in r²SCAN with the hybrid's change in the forces and stress added, as found in a supercell of 64 atoms.", "Its harmonic force constants come from moving each atom by ±0.02 Å, in r²SCAN in a supercell of 216 atoms. HSE06's and PBEsol's are those, plus the method's own difference from r²SCAN in 64 atoms. Each supercell has one k-point, away from Γ, and a cutoff of 420 eV. The dipoles' long-range part has VASP's Born charges in PBEsol, and the electronic permittivity in r²SCAN from our DFT code. It's multiplied by 1.01 in HSE06 and 0.92 in PBEsol, as fitted to their distant force constants.", "Its third- and fourth-order constants were fitted to the forces in small, randomly shaken supercells, in r²SCAN and in PBEsol. HSE06 has no fit of its own. It takes r²SCAN's, with the third order multiplied by 0.98, the ratio of the two methods' cubic forces in one shaken supercell.", "The conductivity is the lattice's alone, with three-phonon, four-phonon and natural isotope scattering, and is a mean over directions unless one is named. Relaxation times were summed over a mesh of 29,791 wavevectors, except in the three lowest branches, which our own script summed over 6,000 distinct ones that crowd towards Γ. There the three- and four-phonon rates are interpolated, with the three-phonon ones near Γ calculated on meshes two and four times as fine. For longer waves than were calculated, both are taken to fall as the square of the frequency. What the full solution of the Boltzmann equation adds to the relaxation times' result was taken from a mesh of 9,261 wavevectors, and the tunnelling between branches was added."], "known_error": "This method missed our pass mark against measurements at 300 K. For 11 impurities that give few free carriers, r²SCAN's added thermal resistivity is typically off by a factor of 1.6, either way, where the mark was 1.5. The worst three are off by 2.5 to 3, and the conductivity itself typically by 22%. Of 21 pairs of their samples that differ clearly, 15 are in the right order. A twelfth impurity gave no result. No oxide is in that check. It's much worse for dopants that give free carriers. For five in Si, 3C-SiC and GaN, the measured added resistivity is typically four times r²SCAN's, and can be far more, probably because the carriers' own scattering is left out. So these values aren't those of a crystal with that many free carriers. The change in the force constants is cut off beyond the nearest atoms, in every method alike. Against r²SCAN's own forces for a frozen sound wave, on ten dopants, that put the bonds' part of the scattering off by about 10% in the middle of the acoustic band, and by a typical factor of 1.5 (2.7 at worst) at the lowest frequencies tested, either way. Against published calculations of 12 defects, r²SCAN's added resistivity is within 40% for nine. For three shallow dopants it's about two to four times smaller than theirs, which we haven't explained."}, "results": {"r²SCAN": {"mean_conductivity_at_300_K_without_free_carriers_W_per_m_K": {"pure": 50.4, "1e17 per cm³": 50.3, "1e18 per cm³": 49.8, "1e19 per cm³": 46.0, "1e20 per cm³": 30.8, "1e21 per cm³": 10.9}, "defects_per_cm3_that_lower_it_by": {"a tenth": 1.2e+19, "half": 1.8e+20}, "with_1e20_defects_per_cm3": {"fall_at_300_K_percent": 39, "added_thermal_resistivity_at_300_K_m_K_per_kW": 13, "conductivity_at_300_K_with_part_of_the_scattering_W_per_m_K": {"the change of mass alone": 39.4, "the change of the bonds alone": 36.8}, "other_conductivities_W_per_m_K": {"at 200 K": {"pure": 81.8, "with_defects": 39.5}, "at 400 K": {"pure": 36.0, "with_defects": 24.8}, "at 600 K": {"pure": 22.3, "with_defects": 17.3}, "with boundaries that limit free paths to 20 nm, at 300 K": {"pure": 19.7, "with_defects": 15.4}, "with boundaries that limit free paths to 100 nm, at 300 K": {"pure": 32.9, "with_defects": 21.9}, "with boundaries that limit free paths to 1000 nm, at 300 K": {"pure": 44.2, "with_defects": 26.8}}, "below_which_half_of_the_heat_is_carried_by_relaxation_times_at_300_K": {"frequency_THz": {"pure": 6.9}, "free_path_nm": {"pure": 33}}, "mean_scattering_rates_of_phonons_at_300_K_per_ns": {"2 THz": {"by_the_defects": 6.8, "by_their_mass_alone": 8.5, "by_their_bonds_alone": 1.5, "in_the_pure_crystal": 55}, "3 THz": {"by_the_defects": 78, "by_their_mass_alone": 320, "by_their_bonds_alone": 9.7, "in_the_pure_crystal": 140}, "4 THz": {"by_the_defects": 450, "by_their_mass_alone": 230, "by_their_bonds_alone": 37, "in_the_pure_crystal": 300}, "6 THz": {"by_the_defects": 160, "by_their_mass_alone": 48, "by_their_bonds_alone": 68, "in_the_pure_crystal": 330}, "8 THz": {"by_the_defects": 94, "by_their_mass_alone": 27, "by_their_bonds_alone": 75, "in_the_pure_crystal": 370}, "12 THz": {"by_the_defects": 160, "by_their_mass_alone": 22, "by_their_bonds_alone": 160, "in_the_pure_crystal": 540}}}, "lowest_resonance": {"frequency_THz": 3.8}, "the_guest's_neighbours": [{"to": "2 O", "distance_Å": 2.08, "stretching_constant_eV_per_Å2": 7.4}, {"to": "4 O", "distance_Å": 2.17, "stretching_constant_eV_per_Å2": 7.2}], "Mg's_neighbours_in_the_pure_crystal": [{"to": "6 O", "distance_Å": 2.1, "stretching_constant_eV_per_Å2": 1.4}], "principal_stiffnesses_against_moving_that_atom_alone_eV_per_Å2": {"Hf": [24.1, 25.8, 25.8], "Mg in the pure crystal": [12.3, 12.3, 12.3]}}, "HSE06": {"mean_conductivity_at_300_K_without_free_carriers_W_per_m_K": {"pure": 51.2, "1e17 per cm³": 51.2, "1e18 per cm³": 50.7, "1e19 per cm³": 47.1, "1e20 per cm³": 31.8, "1e21 per cm³": 11.4}, "defects_per_cm3_that_lower_it_by": {"a tenth": 1.3e+19, "half": 1.9e+20}, "with_1e20_defects_per_cm3": {"fall_at_300_K_percent": 38, "added_thermal_resistivity_at_300_K_m_K_per_kW": 12, "conductivity_at_300_K_with_part_of_the_scattering_W_per_m_K": {"the change of mass alone": 39.7, "the change of the bonds alone": 39.6}, "other_conductivities_W_per_m_K": {"at 200 K": {"pure": 83.3, "with_defects": 41.1}, "at 400 K": {"pure": 36.7, "with_defects": 25.6}, "at 600 K": {"pure": 22.6, "with_defects": 17.7}, "with boundaries that limit free paths to 20 nm, at 300 K": {"pure": 19.8, "with_defects": 15.6}, "with boundaries that limit free paths to 100 nm, at 300 K": {"pure": 33.2, "with_defects": 22.4}, "with boundaries that limit free paths to 1000 nm, at 300 K": {"pure": 44.8, "with_defects": 27.6}}, "below_which_half_of_the_heat_is_carried_by_relaxation_times_at_300_K": {"frequency_THz": {"pure": 6.8}, "free_path_nm": {"pure": 34}}, "mean_scattering_rates_of_phonons_at_300_K_per_ns": {"2 THz": {"by_the_defects": 6.2, "by_their_mass_alone": 8.8, "by_their_bonds_alone": 0.82, "in_the_pure_crystal": 53}, "3 THz": {"by_the_defects": 75, "by_their_mass_alone": 340, "by_their_bonds_alone": 4.7, "in_the_pure_crystal": 130}, "4 THz": {"by_the_defects": 420, "by_their_mass_alone": 230, "by_their_bonds_alone": 16, "in_the_pure_crystal": 290}, "6 THz": {"by_the_defects": 140, "by_their_mass_alone": 48, "by_their_bonds_alone": 46, "in_the_pure_crystal": 330}, "8 THz": {"by_the_defects": 89, "by_their_mass_alone": 27, "by_their_bonds_alone": 69, "in_the_pure_crystal": 370}, "12 THz": {"by_the_defects": 160, "by_their_mass_alone": 22, "by_their_bonds_alone": 160, "in_the_pure_crystal": 540}}}, "lowest_resonance": {"frequency_THz": 3.8}, "the_guest's_neighbours": [{"to": "2 O", "distance_Å": 2.08, "stretching_constant_eV_per_Å2": 7.0}, {"to": "4 O", "distance_Å": 2.16, "stretching_constant_eV_per_Å2": 7.1}], "Mg's_neighbours_in_the_pure_crystal": [{"to": "6 O", "distance_Å": 2.1, "stretching_constant_eV_per_Å2": 1.3}], "principal_stiffnesses_against_moving_that_atom_alone_eV_per_Å2": {"Hf": [24.1, 25.8, 25.8], "Mg in the pure crystal": [12.3, 12.3, 12.3]}}, "PBEsol": {"mean_conductivity_at_300_K_without_free_carriers_W_per_m_K": {"pure": 50.5, "1e17 per cm³": 50.5, "1e18 per cm³": 49.8, "1e19 per cm³": 45.3, "1e20 per cm³": 29.4, "1e21 per cm³": 9.79}, "defects_per_cm3_that_lower_it_by": {"a tenth": 9.6e+18, "half": 1.5e+20}, "with_1e20_defects_per_cm3": {"fall_at_300_K_percent": 42, "added_thermal_resistivity_at_300_K_m_K_per_kW": 14, "conductivity_at_300_K_with_part_of_the_scattering_W_per_m_K": {"the change of mass alone": 39.4, "the change of the bonds alone": 33.5}, "other_conductivities_W_per_m_K": {"at 200 K": {"pure": 81.1, "with_defects": 36.5}, "at 400 K": {"pure": 36.2, "with_defects": 23.9}, "at 600 K": {"pure": 22.3, "with_defects": 16.7}, "with boundaries that limit free paths to 20 nm, at 300 K": {"pure": 20.0, "with_defects": 15.5}, "with boundaries that limit free paths to 100 nm, at 300 K": {"pure": 33.5, "with_defects": 22.0}, "with boundaries that limit free paths to 1000 nm, at 300 K": {"pure": 44.8, "with_defects": 26.2}}, "below_which_half_of_the_heat_is_carried_by_relaxation_times_at_300_K": {"frequency_THz": {"pure": 6.9}, "free_path_nm": {"pure": 30}}, "mean_scattering_rates_of_phonons_at_300_K_per_ns": {"2 THz": {"by_the_defects": 16, "by_their_mass_alone": 9.9, "by_their_bonds_alone": 9.9, "in_the_pure_crystal": 55}, "3 THz": {"by_the_defects": 220, "by_their_mass_alone": 400, "by_their_bonds_alone": 120, "in_the_pure_crystal": 150}, "4 THz": {"by_the_defects": 570, "by_their_mass_alone": 200, "by_their_bonds_alone": 160, "in_the_pure_crystal": 290}, "6 THz": {"by_the_defects": 140, "by_their_mass_alone": 46, "by_their_bonds_alone": 55, "in_the_pure_crystal": 310}, "8 THz": {"by_the_defects": 90, "by_their_mass_alone": 25, "by_their_bonds_alone": 76, "in_the_pure_crystal": 350}, "12 THz": {"by_the_defects": 170, "by_their_mass_alone": 20, "by_their_bonds_alone": 160, "in_the_pure_crystal": 550}}}, "lowest_resonance": {"frequency_THz": 3.6}, "the_guest's_neighbours": [{"to": "2 O", "distance_Å": 2.08, "stretching_constant_eV_per_Å2": 6.8}, {"to": "4 O", "distance_Å": 2.17, "stretching_constant_eV_per_Å2": 6.8}], "Mg's_neighbours_in_the_pure_crystal": [{"to": "6 O", "distance_Å": 2.1, "stretching_constant_eV_per_Å2": 1.3}], "principal_stiffnesses_against_moving_that_atom_alone_eV_per_Å2": {"Hf": [23.0, 24.4, 24.4], "Mg in the pure crystal": [11.8, 11.8, 11.8]}}}, "agreement": "At 300 K, 1e20 of these defects per cm³ lower the mean conductivity by 39% in r²SCAN, 38% in HSE06 and 42% in PBEsol. So the methods agree closely on the added resistivity, whose largest value is 1.19 times the smallest. Beside that of the Mg that it replaces, the guest's mean stiffness is 105% higher in r²SCAN, 106% higher in HSE06 and 103% higher in PBEsol. In r²SCAN and HSE06 the changes of mass and of the bonds scatter about equally; in PBEsol the change of the bonds alone scatters more than that of mass. The lowest resonance is at 3.8 THz in r²SCAN, 3.8 THz in HSE06 and 3.6 THz in PBEsol.", "structure": {"host": {"cell_in_Å": {"r²SCAN": {"a": 4.193}, "HSE06": {"a": 4.197}, "PBEsol": {"a": 4.208}}, "sites_in_r²SCAN": [["Mg", "4a", 0.0, 0.0, 0.0], ["O", "4b", 0.5, 0.5, 0.5]], "starting_structure": "a measured one from the Crystallography Open Database"}, "the_guest's_place_in_r²SCAN_as_fractions_of_the_cell": [0.0, 0.0, 0.0], "nearby_atoms_in_r²SCAN_in_Å_from_the_guest_with_x_along_a_and_y_in_the_plane_of_a_and_b": [["Hf", 0.0, 0.0, 0.0], ["O", -2.08, 0.0, 0.0], ["O", 2.08, 0.0, 0.0], ["O", 0.0, 0.0, 2.17], ["O", 0.0, 2.17, 0.0], ["O", 0.0, -2.17, 0.0], ["O", 0.0, 0.0, -2.17], ["Mg", 0.0, 2.13, -2.13], ["Mg", 0.0, -2.13, 2.13], ["Mg", 0.0, -2.13, -2.13], ["Mg", 0.0, 2.13, 2.13], ["Mg", 2.13, 2.16, 0.0], ["Mg", -2.13, -2.16, 0.0], ["Mg", -2.13, 0.0, -2.16], ["Mg", 2.13, 0.0, 2.16], ["Mg", 2.13, -2.16, 0.0], ["Mg", 2.13, 0.0, -2.16], ["Mg", -2.13, 2.16, 0.0], ["Mg", -2.13, 0.0, 2.16]]}, "notes": {"on all the methods": ["These values are for this defect alone, spread at random, with no clusters or precipitates. The higher concentrations may be far more than the crystal can dissolve.", "A charged defect comes with free carriers or with other defects that balance its charge, and their own scattering is left out, as is any heat that carriers conduct. For a shallow dopant, the free carriers can scatter more than the dopant does.", "The charge's pull on the ions is included only within the supercell. In 16 tests in r²SCAN, carrying it on to 11 Å by Coulomb's law typically raised the added resistivity by about 10% (from −4 to +21%), so it's probably a little low here, unless other charges screen that pull. The rates at the lowest frequencies typically rose by half, and at most nearly threefold, while some others fell. In 56 more tests it moved the lowest resonance by over 10% in about a tenth, and at most by a factor of two.", "Scattering by the defect's spin, or by its hopping between equivalent distortions, is left out.", "Spin–orbit coupling is left out.", "In r²SCAN, the added resistivity at 1e20 per cm³ changes by 0.79% without the finest mesh of wavevectors, by relaxation times, and by 2.7% if the second neighbours' own force constants come from the strain alone.", "The pure crystal's own force constants and scattering rates were calculated once beforehand, in 138 core-hours, which the runs below leave out.", "VASP prints its BRMIX warning once in a charged cell's first, rough run, since that starts from neutral atoms' density. That one is harmless."], "on PBEsol": ["Force constants that should be equal differ from their mean by up to 0.47 eV/Å², or 4% of a host atom's stiffness, so they are rough.", "Its highest filled level lies only 0.26 eV below the lowest empty one of that spin. The force constants are sensitive to that gap, and phonons may also scatter by exciting the electrons, which is left out.", "Left free, it lost some of the symmetry of r²SCAN's structure in the small supercell, but gained only 5 meV by that. The single k-point lacks that symmetry too and is the likely cause, so it was relaxed again with the symmetry held, and that is the structure used."]}, "run_times": ["r²SCAN relaxation in VASP, 2 runs (64 to 216 atoms): 671 to 1,688 s each on 32 vCPUs (AMD EPYC, Intel Xeon).", "r²SCAN relaxation in VASP (64 atoms): 76 s on 16 vCPUs (AMD EPYC).", "r²SCAN force constants in VASP (64 atoms): 1,913 s on 16 vCPUs (AMD EPYC).", "the change in the force constants, and the supercell's stability, 4 runs: 2 s each on 4 vCPUs (AMD EPYC, Intel Xeon).", "r²SCAN force constants in VASP, 3 runs (216 atoms): 2,081 to 2,648 s each on 32 vCPUs (AMD EPYC, Intel Xeon).", "the T-matrix, and the Boltzmann equation in phono3py, 3 runs: 343 to 457 s each on 16 vCPUs (AMD EPYC, Intel Xeon).", "the scattering's phase shifts, for any resonances, 3 runs: 91 to 100 s each on 16 vCPUs (AMD EPYC).", "HSE06 relaxation in VASP (64 atoms): 441 s on 16 vCPUs (Intel Xeon).", "HSE06 single point, with the orbitals' phases, in VASP (64 atoms): 179 s on 16 vCPUs (Intel Xeon).", "HSE06 force constants in VASP (64 atoms): 3,308 s on 16 vCPUs (Intel Xeon).", "PBEsol relaxation in VASP, 2 runs (64 atoms): 109 to 207 s each on 16 vCPUs (AMD EPYC, Intel Xeon).", "PBEsol force constants in VASP (64 atoms): 599 s on 16 vCPUs (Intel Xeon)."]}